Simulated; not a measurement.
{"formula": "NiTi2O2(PO4)2", "space_group": "P2_1/c", "property": "electronic permittivity and Born charges", "method": {"name": "HSE06 perturbation theory, with the ions held, on the structure from r²SCAN+U (U = 2.4 eV on Ni and 1.4 eV on Ti), in its magnetic order", "program": "dft", "known_error": "In our tests of HSE06 on 15 magnetic insulators, beside four in which it gave no value or didn't finish, the electronic permittivity was typically 6% from the measured one, and no crystal's mean error was much over 10%, except in two compounds of Eu, whose values were 20 and 51% too high."}, "notes": ["The indices and the reflectance, at normal incidence, hold well below the gap and above the vibrations, and the polarisability is by Clausius and Mossotti's relation. A single permittivity is a mean over directions, and the single index and the reflectance follow from the mean electronic permittivity. The principal indices are listed lowest first, and the birefringence is their spread.", "Tensors have x along a and y in the plane of a and b, and a Born tensor is that of the atom at its site's listed position, with a row for each direction of the field. An element's sites are numbered in the structure's order.", "The structure's stability wasn't tested in HSE06.", "The remaining notes are on the crystal's structure and ground state.", "A crystal with this formula and space group has been made, but this one began from another, predicted structure, and needn't have the same arrangement of atoms.", "In our tests on oxides of divalent Mn or Ni, the gap in r²SCAN with a U was mostly too narrow, by up to 1.8 eV.", "r²SCAN+U can choose the wrong magnetic order, or give one to a crystal that really has none."], "caution": "The crystal's structure or ground state is in some doubt; see the notes after the results.", "values": {"electronic_permittivity": 3.62, "refractive_index": 1.9, "principal_refractive_indices": [1.832, 1.856, 2.015], "birefringence": 0.182, "reflectance_below_the_gap": 0.097, "electronic_polarisability_Å3_per_formula_unit": 19.2, "electronic_permittivity_tensor": [[3.49, 0, 0.16], [0, 3.36, 0], [0.16, 0, 4.01]], "born_charges_e": [{"site": "Ni", "mean": 2.23, "tensor": [[2.03, 0.16, -0.06], [0.27, 2.45, -0.34], [0.16, 0.26, 2.21]]}, {"site": "Ti", "mean": 5.22, "tensor": [[4.91, -0.01, 0.53], [-0.35, 4.28, -0.23], [0.3, -0.27, 6.47]]}, {"site": "P", "mean": 4.46, "tensor": [[4.91, 0.41, -0.09], [-0.16, 4.29, 0.12], [0.2, 0.12, 4.19]]}, {"site": "O1", "mean": -2.08, "tensor": [[-2.95, -0.67, 0.02], [-0.83, -2.08, -0.23], [-0.1, -0.2, -1.21]]}, {"site": "O2", "mean": -2.05, "tensor": [[-1.36, 0.11, 0.43], [-0.14, -2.57, -0.77], [0.33, -0.98, -2.21]]}, {"site": "O3", "mean": -2.4, "tensor": [[-1.21, -0.33, -0.66], [-0.3, -1.23, 0.06], [-0.47, -0.32, -4.77]]}, {"site": "O4", "mean": -2.08, "tensor": [[-1.17, -0.09, 0.01], [0.09, -2.57, -1.24], [0.08, -1.58, -2.5]]}, {"site": "O5", "mean": -2.18, "tensor": [[-4.14, -0.7, -0.22], [-0.71, -1.35, -0.1], [-0.43, -0.16, -1.06]]}]}, "structure": {"cell": {"a": 6.464, "b": 7.334, "c": 7.293, "beta": 90.91}, "sites": [["Ni", "2a", 0, 0, 0], ["Ti", "4e", 0.2612, 0.2234, 0.3421], ["P", "4e", 0.2458, 0.6258, 0.1289], ["O", "4e", 0.0616, 0.743, 0.6263], ["O", "4e", 0.2239, 0.0016, 0.7965], ["O", "4e", 0.2249, 0.1623, 0.1119], ["O", "4e", 0.2474, 0.5119, 0.9528], ["O", "4e", 0.4446, 0.7374, 0.1434]], "relaxed_in": "r²SCAN+U (U = 2.4 eV on Ni and 1.4 eV on Ti)", "starting_structure": "a calculated one from the Alexandria database"}, "ground_state": {"method": "r²SCAN+U", "program": "dft", "energy_above_hull_meV_per_atom": 0, "magnetic_order": "ferromagnetic", "kind_of_order_is_decided_in_this_method": false}, "notes_on_the_results": {"notes": ["The remaining notes are on the crystal's structure and ground state.", "The magnetic order is undecided, since the lowest states are too close to rank with confidence.", "The gap depends on the order: in r²SCAN+U and on the same k-points, another state, with opposed spins and no net moment, has a gap that is 0.08 eV wider."]}, "run_times": {"this_property": ["HSE06 single point (30 atoms, 8 k-points, spin-polarised): 30 s on 16 vCPUs (Intel Xeon).", "HSE06 DFPT permittivity and Born charges with their ground state (30 atoms, 8 k-points, further k-points of its own for the field's response, spin-polarised): 13 min on 16 vCPUs (Intel Xeon).", "Together these used 3.5 vCPU-hours."]}}